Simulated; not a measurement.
{"formula": "Cu3Ag3Zn2", "space_group": "Amm2", "property": "plasma frequency and Fermi velocity", "method": {"name": "r²SCAN", "program": "The DFT code and BoltzTraP2 26.3.1", "known_error": "In our tests on 28 metals, its plasma frequencies missed the measured ones by 13% in the median and were mostly too high, most of all in the magnets Fe and FeSn, at 1.7 and 2.6 times the measured."}, "notes": ["BoltzTraP2 interpolated the bands from 15713 irreducible k-points. The sums over the Fermi surface are at 300 K, without spin–orbit coupling. The plasma frequency is Drude's, unscreened. All electrons are taken to have one mean free path λ, which isn't calculated. Correlations that make electrons heavier are left out."], "structure": {"cell": {"a": 4.437, "b": 5.488, "c": 9.388}, "sites": [["Cu", "2a", 0, 0, 0], ["Cu", "4e", 0.5, 0.2395, 0.0795], ["Ag", "2b", 0.5, 0, 0.3404], ["Ag", "4d", 0, 0.2466, 0.7455], ["Zn", "2a", 0, 0, 0.5038], ["Zn", "2b", 0.5, 0, 0.842]], "relaxed_in": "r²SCAN", "starting_structure": "a calculated one from the Open Quantum Materials Database"}, "values": {"plasma_frequency_eV": 7.8, "rms_fermi_velocity_1e5_m_per_s": 11.3, "resistivity_times_mean_free_path_1e-16_ohm_m2": 9.68, "lowest_plasma_frequency_eV": 7.18, "highest_plasma_frequency_eV": 8.82, "resistivity_times_mean_free_path_along_best_axis_1e-16_ohm_m2": 7.76, "resistivity_times_mean_free_path_along_worst_axis_1e-16_ohm_m2": 11.1}, "ground_state": {"method": "r²SCAN", "program": "dft", "energy_above_hull_meV_per_atom": 99, "magnetic_order": "none"}, "notes_on_the_results": {"notes": ["The plasma frequency is 8.82 eV along a, 7.28 along c and 7.18 along b, with a root mean square of 7.80. On their own k-mesh, these sums have 0.26 states per eV and atom at the Fermi level.", "The resistivity times λ is 7.76 × 10⁻¹⁶ Ω m² along a, 11.0 along c and 11.1 along b, with a harmonic mean of 9.68."]}, "run_times": {"this_property": ["r²SCAN single point with band energies (8 atoms, 360 k-points, bands at 120 k-points): 30 s on 4 vCPUs (Intel Xeon).", "r²SCAN single point with band energies, 28 runs (8 atoms, 360 k-points): from 16 s (bands at 320 k-points) to 3.0 min (bands at 1,122 k-points) on 16 vCPUs, summing to 27 min.", "BoltzTraP2, band interpolation and Boltzmann transport, 4 runs (8 atoms): from 7 s (5 bands, 120 irreducible k-points) to 28 s (6 bands, 2,031 irreducible k-points) on 4 vCPUs (AMD EPYC), summing to 56 s.", "BoltzTraP2, band interpolation and Boltzmann transport, 2 runs (8 atoms, 6 bands): 1.9 min (5,698 irreducible k-points) and 17 min (15,713 irreducible k-points) on 32 vCPUs (Intel Xeon).", "Together these used 17 vCPU-hours."]}}